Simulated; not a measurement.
{"formula": "Tl2NbCl6", "space_group": "I4/mmm", "property": "orbital make-up of the electronic states", "method": {"name": "r²SCAN+rVV10, with Löwdin's projections of the states", "program": "our DFT code", "known_error": "In our tests on 61 crystals, our DFT code and VASP agreed within 0.05 eV on a centre and 1 point on a share nine times in ten, but another choice of orbitals often changes a share by 10 to 60% of itself, and typically moves a centre by 0.1 eV, or by 0.3 for an early metal's d and 0.7 for a metal's p."}, "notes": ["Our DFT code projects the states on free atoms' orbitals, made orthogonal by Löwdin's method, and our own script averages over energy, so counts and shares are approximate.", "A shell's centre is the mean energy of the middle 80% of its filled states, over all its element's atoms, and its marks are the means around their 10% and 90% points. Its count includes its share of the bonds, so a formally empty shell has one too.", "Energies are from the valence-band top, and states are counted down to −17 eV. A shell may have gaps between its marks, so its centre is a mean and needn't be a level. Weight in a distant band can pull a mark far out, and the centre too.", "The shares of the highest filled and the lowest empty state are means over any states that are degenerate with them. Those within 0.3 eV can differ, since a flatter band nearby can outweigh that state.", "The rest of the states lies in shells that aren't named, such as most elements' outer s, or in no orbital, as between the atoms. Most metals' empty p shells aren't projected on, so their neighbours' counts and shares take in part of that weight.", "These states are calculated without spin–orbit coupling, which would split Tl 6p.", "The remaining notes are on the crystal's structure and ground state.", "Without a U, the gap in r²SCAN+rVV10 of a compound with moments on an open d shell can be several times too narrow.", "r²SCAN+rVV10 can choose the wrong magnetic order, or give one to a crystal that really has none."], "values": {"filled_shells": {"Tl 6s": {"electrons_per_atom": 2.0, "centre_eV": -4.97, "lower_mark_eV": -6.4, "upper_mark_eV": -2.8}, "Tl 6p": {"electrons_per_atom": 0.7, "centre_eV": null, "lower_mark_eV": null, "upper_mark_eV": -3.0}, "Nb 4d": {"electrons_per_atom": 3.5, "centre_eV": null, "lower_mark_eV": null, "upper_mark_eV": -0.2}, "Cl 3p": {"electrons_per_atom": 5.4, "centre_eV": -3.99, "lower_mark_eV": -5.7, "upper_mark_eV": -2.8}}, "shares_within_0.3_eV_of_the_valence_band_top_percent": {"Nb 4d": 69, "Cl 3p": 25, "Tl 6p": 4, "the rest": 2}, "shares_within_0.3_eV_of_the_conduction_band_bottom_percent": {"Nb 4d": 73, "Cl 3p": 20, "Tl 6p": 4, "the rest": 3}, "shares_of_the_highest_filled_state_percent": {"Nb 4d": 69, "Cl 3p": 29, "Tl 6p": 1, "the rest": 1}, "shares_of_the_lowest_empty_state_percent": {"Nb 4d": 77, "Cl 3p": 13, "Tl 6p": 7, "the rest": 2}}, "structure": {"cell": {"a": 7.169, "c": 9.247}, "sites": [["Tl", "4d", 0, 0.5, 0.25], ["Nb", "2a", 0, 0, 0], ["Cl", "4e", 0, 0, 0.256], ["Cl", "8h", 0.2407, 0.2407, 0]], "relaxed_in": "r²SCAN+rVV10", "starting_structure": "a calculated one, made by putting other elements into a structure from the Materials Project or the Crystallography Open Database and relaxing it with the learned potential PET-OMat"}, "ground_state": {"method": "r²SCAN+rVV10", "program": "our DFT code", "energy_above_hull_meV_per_atom": 0, "magnetic_order": "antiferromagnetic"}, "notes_on_the_results": {"notes": ["Part of Tl 6p lies far down, among the s bands, which pull its lower mark down to −16.4 eV, and can pull its centre too, which comes out at −7.10 eV, so neither is given as a value.", "Part of Nb 4d lies far down, among the s bands, which pull its lower mark down to −11.8 eV, and can pull its centre too, which comes out at −4.62 eV, so neither is given as a value.", "The remaining notes are on the crystal's structure and ground state.", "The crystal's relaxation began in space group Fm-3m with 9 atoms in the primitive cell, and didn't keep that symmetry."]}, "run_times": {"this_property": ["Our DFT code, r²SCAN+rVV10 single point with density of states (18 atoms, 4×4×4 k-mesh, 384-point k-mesh for the density of states, spin-polarised): 57 s on 16 vCPUs (Intel Xeon)."]}}